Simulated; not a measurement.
{"property": "capture of carriers at a defect's level", "host": "bixbyite In₂O₃", "formula": "In2O3", "space_group": "Ia-3", "defect": "C on a site of O next to Mo on a site of In", "symbol": "C_O–Mo_In", "level": "(+3/+2)", "lies_on": "site 2 of In's 2 kinds (6 O at a mean 2.19 Å in the crystal)", "method": "Every value is calculated by DFT, and not measured, in our plane-wave PAW DFT code. Each is under its method's name: the screened hybrid HSE06; DD-r²SCAN, which is r²SCAN with a share of 1/ε∞ = 0.232 of unscreened exact exchange; the middle-range hybrid HISS; or plain r²SCAN, whose gap is too narrow. The cell has 160 sites, on r²SCAN's lattice, with one mean-value k-point and smooth cutoffs centred on 510 eV (HSE06 and HISS) and 540 eV (DD-r²SCAN and r²SCAN). Each charge's start came from a search of many sites, shapes and spins in r²SCAN and HSE06, on an earlier build. HSE06 relaxed those starts. To find two states that a downhill path joins, one charge's structure is then given the other charge and relaxed. Each method relaxed both states at those spins, and followed each along the line through the minima, with closed shells kept unpolarised. Lower electronic states were searched for at both minima's structures, and not at the other points. The points take a looser SCF tolerance than the default, which moved a test's energy by under 0.2 meV. Where the carrier leaves its orbital on the defect, the difference of the two curves is extended as a straight line. Levels have Kumagai and Oba's correction (Phys. Rev. B 89, 195205), and count from that method's own band edges. The ions beyond the cell are added, as a second vibration that a point charge displaces, to the relaxation energies, Huang–Rhys factors, light, barriers and cross-sections. Cross-sections follow Alkauskas, Yan and Van de Walle (Phys. Rev. B 90, 075202), on each method's anharmonic curves. All take HSE06's electron–phonon coupling with the bands within 26 meV of the edge, uncorrected for the cell's charge, and a point charge's Sommerfeld factor at HSE06's harmonic mean mass. That analysis is by our own code. There is no spin–orbit coupling, dispersion term, vibrational entropy or narrowing of the gap by vibrations.", "lab_check": {"result": "This kind missed most of the marks that were set before it was compared with measurements. Only its levels passed. The figures are HSE06's, mostly for Si, Ge and GaN, and no gate oxide or silicon nitride was checked.", "levels": "Passed in HSE06 and DD-r²SCAN, and missed in the other two. 55 of 57 were found, and missed by 0.13 eV on average (10% of the gap), and by up to 0.67. DD-r²SCAN's missed by 0.13, HISS's by 0.18 and r²SCAN's by 0.28. Differences within a host missed by 0.14 eV, which is 90% of their mean size, though those over 0.2 eV had the right sign in 93% of pairs. The only three in oxides (Ga₂O₃ and ZnO) were all about 0.4 eV too shallow (34 to 71% of their depth). HSE06's gaps of GaN and AlN are 8% too narrow, and the other hybrids' 5 to 16% too wide. Oxides' gaps may be further off.", "relaxation_energies": "Missed. 20 were too large by 0.17 eV on average (53% of the measured mean), as an offset and not a factor, and the other hybrids' were larger still. In GaN about 0.07 eV of that comes from how the measured ones are defined. Changes within a host were good to 28%, and those over 0.1 eV had the right sign in 96% of pairs. Ten phonon energies were 37% too low, largely as they leave out the ions beyond the cell.", "light": "Missed. All 16 energies were too low, by 0.45 eV on average (17%; DD-r²SCAN's missed by 12% and HISS's by 11%) and by up to 1.3 in ZnO, though changes over 0.2 eV within a host all had the right sign. Ten widths in GaN were within 11% on average, but their order was unreliable.", "cross_sections": "Missed badly. 30 of 44 got a value. The 16 that release under three times their relaxation energy were off by a median factor of 10, and by up to 10⁵. The other 14 were off by a median factor of about 6,000, and by up to 10¹⁰ or more, nearly all too low, as were all 7 at attractive centres.", "barriers": "Missed. The cross-sections' own had a value for only 11, which missed by 0.02 eV on average, or as much as their size. Of the 16 classical barriers on the curves, 8 were under 0.1 eV, and the rest were 0.12 to 2.3 eV. So a high barrier or a small cross-section here doesn't show that the real capture is slow."}, "known_error": "A random sample, of 69 levels of 25 defects, was repeated in HSE06 in a cell about twice as large, at one k-point. In gaps over 2 eV the levels moved by 0.3% of the gap on average, the relaxation energies by 1.5% of their mean and the barriers by 5% of theirs. In narrower gaps those were 1.3%, 7% and 27%, the last mostly in a few cases. Cross-sections typically moved under twofold, but at worst by over 10⁵ (in Ge). By the later, fuller set of those repeats, about one in nine distances between the minima, and one in seven Huang–Rhys factors, moved by 10% or more. Searching 26 crossings in all coordinates changed their barriers by about 20% of their mean, and lowered 5 by over 0.1 eV. In a small cell, VASP's HSE06 repeated 172 sums of the two relaxation energies to 0.3% of their mean in the wider gaps, and to 0.5% in the narrower. In one more it ended in another electronic state, and was 55% higher. A barrier that rests on an extended curve is rough. Searching 61 defects again, with three times the random moves, found a lower state at 7 of their 183 stable charges (4%).", "definitions": "Q is the mass-weighted distance along the straight line from the higher charge's minimum (x = 0) to the lower's (x = 1). A charge's relaxation energy is its energy at the other's structure above its own minimum. Its phonon energy is from the cell's curvature along Q about that minimum, and its Huang–Rhys factor counts the phonons in its relaxation. A barrier on the curves is the least classical energy at which the two states meet, with the carrier at its band's edge. Tunnelling or a crossing off the line can make a real activation energy far lower, and a repulsive centre's field adds to it. Marcus's is (released − λ)²/4λ, for the mean relaxation energy λ, where the two are within twofold. A capture is inverted if it releases more than the final charge's relaxation energy. Light's energies are vertical ones, between the level and that band's edge. They're given where they lie in the gap and both charges keep the carrier on the defect, and don't show that it glows. A width is at half height, for a Gaussian. It takes one vibration along the line for all those in the cell, and so is narrower than they would give wherever soft and stiff ones both take part. A cross-section is for direct capture by many phonons alone, into one final structure, and is the coefficient over √(3kT/m), with the density-of-states mass. It leaves out capture through excited or hydrogen-like states, other vibrations, Auger capture and light, so a real one can be far larger. The carrier is taken to be in its band, though many oxides trap holes by themselves. A host's atom between the sites, with an empty site beside it, has sometimes just swung aside by about 1 Å, with its bonds whole. A small v is a vacancy.", "notes_with_values_in_HSE06_unless_they_name_another_method": ["In this host HSE06 traps a hole with no defect, about 0.12 eV from its band's edge. So a defect binds one only by as much as its level is deeper than that.", "Some of these results are doubtful; see the notes after them."], "band_gap_eV": {"HSE06": 2.6, "DD-r²SCAN": 3.52, "HISS": 3.55, "r²SCAN": 1.67}, "level_above_valence_band_eV": {"HSE06": 1.89, "DD-r²SCAN": 2.21, "HISS": 2.18, "r²SCAN": 1.3}, "distance_between_the_minima_u½Å": {"HSE06": 1.85, "DD-r²SCAN": 1.77, "HISS": 1.83, "r²SCAN": 1.77}, "longest_move_of_an_atom_Å": {"HSE06": 0.17, "DD-r²SCAN": 0.16, "HISS": 0.15, "r²SCAN": 0.16}, "part_of_each_relaxation_energy_from_ions_beyond_the_cell_eV": 0.22, "states": [{"charge": 3, "net_spin_μB": 0, "structure_in_HSE06": "One C lies 0.86 Å from a 4-fold site of O, with 1 O at 1.43 Å, 1 Mo at 1.85 Å and 2 In at 2.49 to 2.55 Å. One Mo lies on a 6-fold site of In, with 1 C at 1.85 Å and 5 O at 1.96 to 2.02 Å. Those two atoms are 1.85 Å apart. Of the host's other atoms, these have drawn apart: In–O from 2.23 to 2.98 Å.", "relaxation_energy_eV": {"HSE06": 0.8, "DD-r²SCAN": 0.83, "HISS": 0.87, "r²SCAN": 0.73}, "phonon_energy_meV": {"HSE06": 39, "DD-r²SCAN": 41, "HISS": 41, "r²SCAN": 38}, "Huang_Rhys_factor": {"HSE06": 18.0, "DD-r²SCAN": 18.0, "HISS": 19.0, "r²SCAN": 16.0}}, {"charge": 2, "net_spin_μB": 1, "structure_in_HSE06": "One C lies 0.93 Å from a 4-fold site of O, with 1 O at 1.44 Å, 1 Mo at 1.86 Å and 2 In at 2.47 to 2.49 Å. One Mo lies on a 6-fold site of In, with 1 C at 1.86 Å and 5 O at 1.98 to 2.15 Å. Those two atoms are 1.86 Å apart. Of the host's other atoms, these have drawn apart: In–O from 2.23 to 2.93 Å.", "relaxation_is_a_rough_one_from_an_extended_curve_in": "r²SCAN", "relaxation_energy_eV": {"HSE06": 0.83, "DD-r²SCAN": 0.86, "HISS": 0.87, "r²SCAN": 0.69}, "phonon_energy_meV": {"HSE06": 38, "DD-r²SCAN": 41, "HISS": 40, "r²SCAN": 37}, "Huang_Rhys_factor": {"HSE06": 19.0, "DD-r²SCAN": 19.0, "HISS": 19.0, "r²SCAN": 16.0}}], "electron_capture": {"reaction": "C_O–Mo_In(+3) + e⁻ → C_O–Mo_In(+2)", "centre": "attractive", "energy_released_eV": {"HSE06": 0.71, "DD-r²SCAN": 1.31, "HISS": 1.37, "r²SCAN": 0.37}, "barrier_rests_on_an_extended_curve_in": "DD-r²SCAN and r²SCAN", "barrier_on_the_curves_eV": {"HSE06": 0.0, "DD-r²SCAN": 0.06, "HISS": 0.07, "r²SCAN": 0.04}, "Marcus's_barrier_eV": {"HSE06": 0.0, "DD-r²SCAN": 0.06, "HISS": 0.07, "r²SCAN": 0.04}, "emitted_light_eV": {"DD-r²SCAN": 0.45, "HISS": 0.49}, "absorbed_light_that_frees_the_carrier_eV": {"HSE06": 1.51, "DD-r²SCAN": 2.14, "HISS": 2.23, "r²SCAN": 1.09}, "direct_multiphonon_cross_section_at_300_K_cm²": {"HSE06": 3e-14, "DD-r²SCAN": 8.7e-15, "HISS": 7e-15, "r²SCAN": 7.1e-15}, "its_range_among_the_hybrids_in_decades": 0.6, "in_HSE06": {"coupling_eV_per_u½Å": 0.019, "coupling_taken_at": "C_O–Mo_In(+2)", "Sommerfeld_factor_at_300_K": 22.0, "coefficient_at_300_K_cm³_per_s": 7.5e-07, "cross_section_cm²": {"150 K": 6.9e-14, "450 K": 1.8e-14}, "its_activation_energy_near_300_K_eV": -0.03}}, "hole_capture": {"reaction": "C_O–Mo_In(+2) + h⁺ → C_O–Mo_In(+3)", "centre": "repulsive", "energy_released_eV": {"HSE06": 1.89, "DD-r²SCAN": 2.21, "HISS": 2.18, "r²SCAN": 1.3}, "Marcus's_barrier_eV": {"HSE06": 0.36, "DD-r²SCAN": 0.55, "HISS": 0.49, "r²SCAN": 0.12}, "emitted_light_eV": {"HSE06": 1.09, "DD-r²SCAN": 1.38, "HISS": 1.31, "r²SCAN": 0.58}, "its_width_at_0_K_eV": {"HSE06": 0.44, "DD-r²SCAN": 0.46, "HISS": 0.48, "r²SCAN": 0.43}, "absorbed_light_that_frees_the_carrier_eV": {"DD-r²SCAN": 3.07, "HISS": 3.05}, "doubts_on_the_cross_section": "A point charge overstates the repulsion of so heavy or weakly screened a carrier.", "direct_multiphonon_cross_section_at_300_K_cm²": {"HSE06": "under 1e-24", "DD-r²SCAN": "under 1e-24", "HISS": "under 1e-24", "r²SCAN": "under 1e-24"}, "in_HSE06": {"coupling_eV_per_u½Å": 0.0038, "coupling_taken_at": "C_O–Mo_In(+3)", "Sommerfeld_factor_at_300_K": 2.3e-10}}, "agreement_between_methods": {"the_level_lies": {"in the gap's upper half": "HSE06, DD-r²SCAN, HISS and r²SCAN"}, "the_lower_barrier_on_the_curves_is": {"the electron's": "HSE06, DD-r²SCAN, HISS and r²SCAN"}, "the_electron's_capture_is": {"not inverted": "HSE06 and r²SCAN", "inverted": "DD-r²SCAN and HISS"}, "the_hole's_capture_is": {"inverted": "HSE06, DD-r²SCAN, HISS and r²SCAN"}, "range_of_λ_among_the_hybrids_as_percent_of_its_mean": 7}, "atoms_in_HSE06": {"orbital_that_takes_the_carrier": "By Löwdin's projections at x = 0.5 and one k-point, which can make like atoms differ, it has 73% on Mo1 (mostly d), and 1% on the half of the atoms that is furthest from the defect.", "bonds_and_near_distances_that_change_most_Å_from_+3_to_+2": ["In3–O1 2.537 → 2.353", "O1–Mo1 1.995 → 2.148", "In4–O1 2.513 → 2.383", "O2–Mo1 1.962 → 2.064", "O4–Mo1 1.977 → 2.076", "In5–O2 2.308 → 2.221"], "columns": "atom | place at x = 0, in Å from the defect's middle | move to x = 1, in Å | moments at x = 0 and 1, in μB | Bader charges likewise", "nearest_atoms": ["C1 | 0.19 -0.88 -0.21 | -0.03 -0.07 0.07 | 0.00 -0.08 | -0.32 -0.44", "Mo1 | -0.19 0.88 0.21 | 0.02 -0.03 -0.03 | 0.00 0.94 | 2.40 2.13", "O1 | -0.80 -0.92 0.82 | -0.09 -0.14 0.02 | 0.00 0.01 | -1.15 -1.19", "O2 | 1.24 1.42 1.44 | 0.06 0.04 0.07 | 0.00 0.03 | -1.25 -1.28", "O3 | 0.92 1.75 -1.15 | 0.03 0.04 0.00 | 0.00 0.03 | -1.26 -1.27", "O4 | -1.68 1.41 -0.98 | -0.06 0.03 -0.06 | 0.00 0.03 | -1.25 -1.28", "O5 | -1.39 1.64 1.65 | 0.01 0.05 -0.03 | 0.00 0.01 | -1.26 -1.27", "In1 | 0.04 -2.25 -2.29 | 0.00 0.02 0.03 | 0.00 -0.01 | 1.92 1.91", "In2 | 2.29 -2.24 0.30 | -0.04 0.03 0.02 | 0.00 -0.01 | 1.92 1.90", "In3 | -2.84 -2.30 0.20 | 0.04 0.01 0.00 | 0.00 0.00 | 1.97 1.98", "In4 | -0.51 -2.32 2.88 | -0.02 0.02 -0.04 | 0.00 0.00 | 1.97 1.98", "In5 | 2.32 0.31 3.15 | -0.02 0.02 -0.02 | 0.00 0.00 | 1.98 1.98"]}, "curves_in_HSE06": {"columns": "x | Q in u½Å | the cell's energy in eV above its own minimum, of C_O–Mo_In(+3) | of C_O–Mo_In(+2). Brackets mark a point that the curve leaves out, as one charge's electrons are changing their state there or before it, and a dash one that wasn't obtained.", "points": ["-1.86 | -3.44 | 2.628 | –", "-1.41 | -2.61 | 1.425 | –", "-0.96 | -1.77 | 0.621 | –", "-0.48 | -0.90 | 0.151 | (0.781)", "0.00 | 0.00 | 0.000 | 0.607", "0.25 | 0.46 | 0.038 | 0.342", "0.50 | 0.93 | 0.148 | 0.152", "0.75 | 1.39 | 0.328 | 0.038", "1.00 | 1.85 | 0.576 | 0.000", "1.48 | 2.74 | 1.239 | 0.140", "1.99 | 3.68 | 2.225 | 0.604", "2.50 | 4.63 | 3.512 | 1.410", "3.02 | 5.59 | 5.161 | 2.615"]}, "host_crystal": {"primitive_cell_Å": ["5.0785 5.0785 5.0785", "5.0785 -5.0785 -5.0785", "-5.0785 5.0785 -5.0785"], "supercell_matrix": [[-1, 1, 0], [-1, -1, -2], [-1, -2, -1]], "nearest_image_Å": 14.4, "means_over_directions_in_r²SCAN": {"optical_permittivity": 4.31, "static_permittivity": 10.5, "mean_longitudinal_optical_phonon_meV": 70}, "masses_of_one_band_and_valley_in_HSE06": {"electron": {"density_of_states": 0.22, "harmonic_mean": 0.22}, "hole": {"density_of_states": 5.0, "harmonic_mean": 4.4}}}, "notes_on_the_results": {"notes_with_values_in_HSE06_unless_they_name_another_method": ["This C_O–Mo_In(+3) lies 0.15 eV above the lowest that was found at that charge, which lies on site 1 of In's 2 kinds (6 O at a mean 2.18 Å in the crystal). The level between the two charges' lowest states, which needs a change of site, is at 2.04 eV from the valence band's edge.", "C_O–Mo_In(+2) is never the lowest charge (a negative U), by at least 0.14 eV: +3 and +1 are equal at 1.91 eV from the valence band's edge, though their lowest states and its own aren't all on one kind of site."]}, "run_times": ["HSE06 relaxation and search for lower electronic states in our DFT code, 4 runs (160 atoms): 37 to 53 s each on one H100.", "HSE06 in our DFT code: both charges' relaxations, the points of both curves, and the searches for lower electronic states (160 atoms): 298 s on one H100.", "HSE06 relaxation of the perfect supercell, and band edges in the primitive cell, in our DFT code (160 atoms): 18 s on one H200.", "HSE06 electron–phonon couplings with the band edges in our DFT code (160 atoms): 241 s on one H100.", "DD-r²SCAN in our DFT code: both charges' relaxations, the points of both curves, and the searches for lower electronic states (160 atoms): 322 s on one H100.", "DD-r²SCAN relaxation of the perfect supercell, and band edges in the primitive cell, in our DFT code (160 atoms): 17 s on one H100.", "HISS in our DFT code: both charges' relaxations, the points of both curves, and the searches for lower electronic states (160 atoms): 331 s on one H100.", "HISS relaxation of the perfect supercell, and band edges in the primitive cell, in our DFT code (160 atoms): 38 s on one H200.", "r²SCAN in our DFT code: both charges' relaxations, the points of both curves, and the searches for lower electronic states (160 atoms): 1,161 s on 32 vCPUs (Intel Xeon 6975P-C).", "r²SCAN relaxation of the perfect supercell, and band edges in the primitive cell, in our DFT code (160 atoms): 28 s on 32 vCPUs (AMD EPYC)."]}